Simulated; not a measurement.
{"formula": "Ge2MoO6", "space_group": "C2/c", "property": "band gap", "method": {"name": "HSE06, without phonons or spin–orbit coupling", "program": "dft", "known_error": "In our one test on a magnet of a 4d or 5d metal HSE06's gap was about 2 eV wider than the measured one, and in 44 magnetic insulators of 3d metals it missed by 0.7 eV on average."}, "notes": ["Those differ slightly, which adds to the error of any difference between the runs, and can by itself fail a check.", "HSE06's band edges were sought on its k-mesh, at points where the ground state's bands lie at or near their edges, and where its own levels pointed to a narrower gap. So a place that symmetry doesn't fix is usually taken from those bands, and is only rough.", "An atomic sphere holds only a third to three quarters of a 4d or 5d ion's spin.", "Coordinates of k are in the reciprocal axes of the conventional cell.", "The remaining notes are on the crystal's structure and ground state.", "The gap in r²SCAN+U may be too narrow, but a U on Mo or W can also open a gap in a crystal that is really a metal.", "r²SCAN+U can choose the wrong magnetic order, or give one to a crystal that really has none."], "caution": "Some of these results are doubtful; see the notes after them.", "values": {"band_gap_eV": 1.78, "gap_type": "direct", "valence_top_at": "near k = (0, 0.72, 0)", "conduction_bottom_at": "near k = (0, 0.72, 0)", "least_direct_gap_eV": 1.78, "sizes_of_the_largest_moments_within_atomic_spheres_μB": {"Mo": 1.05}}, "structure": {"cell": {"a": 9.91, "b": 9.035, "c": 5.649, "beta": 109.71}, "sites": [["Ge", "8f", 0.1961, 0.0879, 0.2373], ["Mo", "4e", 0, 0.4077, 0.25], ["O", "8f", 0.1138, 0.4272, 0.6428], ["O", "8f", 0.1308, 0.0087, 0.4571], ["O", "8f", 0.1357, 0.2683, 0.1957]], "relaxed_in": "r²SCAN+U (U = 2.7 eV on Mo)", "starting_structure": "a calculated one from the Alexandria database"}, "ground_state": {"method": "r²SCAN+U", "program": "dft", "energy_above_hull_meV_per_atom": 109, "band_gap_eV": 1.42, "magnetic_order": "ferromagnetic"}, "notes_on_the_results": {"notes": ["Both edges belong to the majority spin.", "HSE06 can hold up moments and open a false gap in a compound of a 4d or 5d metal that is really a metal, as many ruthenates and molybdates are.", "The remaining notes are on the crystal's structure and ground state.", "A U works against bonds between atoms of Mo or W, and favours moments in their place: in our tests with r²SCAN, it removed the pairs of MoO₂'s measured structure, and took the real La₂Mo₂O₇ from 9 to 67 meV per atom above the hull. Here such atoms have moments and lie near enough to bond, so those moments, the structure and any gap may be false, and the crystal may seem more stable than it is."]}, "run_times": {"this_property": ["HSE06 single point with band energies (18 atoms, 36 k-points, bands at 5 k-points, spin-polarised): 51 s on 16 vCPUs (AMD EPYC).", "PBEsol+U single point, 2 runs (18 atoms, 12 k-points, spin-polarised): 7 to 14 s each on 4 vCPUs (Intel Xeon).", "PBEsol+U search for the lowest filling of the orbitals (18 atoms, 12 k-points, spin-polarised, light settings): 51 s on 4 vCPUs (Intel Xeon).", "HSE06 single point with band energies (18 atoms, 36 k-points, bands at 5 k-points, spin-polarised): 2.8 min on 16 vCPUs (AMD EPYC).", "Together these used 63 vCPU-minutes."]}}